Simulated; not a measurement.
{"formula": "CuFeCr4Se4S4", "space_group": "F-43m", "property": "magnetic ordering temperature, exchange couplings and magnons", "method": {"name": "r²SCAN linear response, with a classical Monte Carlo", "program": "The DFT code and UppASD 6.0.2"}, "notes": ["The spins are turned slightly, with all the electrons free to relax, and the energy is mapped on E = −Σ J e·e over pairs of unit vectors, so a positive J favours parallel spins.", "In a ferrimagnet the Curie–Weiss temperature describes only the susceptibility far above the transition, and says little about the transition itself.", "The magnons are from linear spin-wave theory without anisotropy.", "The Curie–Weiss temperature is much rougher than an ordering temperature, and can have the wrong sign where couplings compete.", "A coupling's neighbours are the number of such pairs that an atom of its first site has, on average.", "The remaining notes are on the crystal's structure and ground state.", "r²SCAN's large moments can open a gap in a chalcogenide or pnictide of Fe, Co or Ni that is really a metal, as FeSe is, though a real gap may also be over twice as wide.", "r²SCAN can choose the wrong magnetic order, or give one to a crystal that really has none."], "values": {"curie_temperature_K": 162, "mean_field_temperature_K": 245, "curie_weiss_temperature_K": -276, "model_keeps_the_order": true, "magnon_bandwidth_meV": 64, "spin_wave_stiffness_meV_Å2": 122, "exchange_stiffness_pJ_per_m": 1.3, "mean_spins_with_what_they_induce_μB": {"Fe": 4.36, "Cr": 2.84}, "chief_couplings": [{"pair": "Cr–Cr", "distance_Å": 3.41, "neighbours": 3, "spins": "parallel", "J_meV": 2.5}, {"pair": "Cr–Cr", "distance_Å": 3.8, "neighbours": 3, "spins": "parallel", "J_meV": 10.2}, {"pair": "Cr–Cr", "distance_Å": 7.21, "neighbours": 6, "spins": "parallel", "J_meV": -1.0}, {"pair": "Cr–Cr", "distance_Å": 7.21, "neighbours": 6, "spins": "parallel", "J_meV": -0.3}, {"pair": "Fe–Cr", "distance_Å": 4.25, "neighbours": 12, "spins": "opposed", "J_meV": -7.9}, {"pair": "Fe–Cr", "distance_Å": 6.53, "neighbours": 12, "spins": "opposed", "J_meV": -2.9}, {"pair": "Fe–Fe", "distance_Å": 7.21, "neighbours": 12, "spins": "parallel", "J_meV": -6.7}, {"pair": "Fe–Fe", "distance_Å": 10.2, "neighbours": 6, "spins": "parallel", "J_meV": -2.5}]}, "measured": ["Measured on Cu0.5Fe0.5Cr2S2Se2 (alloy, spinel, Fd-3m): Curie temperature 290 K (polycrystal, measured at 5 kOe)."], "structure": {"cell": {"a": 10.198}, "sites": [["Cu", "4a", 0, 0, 0], ["Fe", "4c", 0.25, 0.25, 0.25], ["Cr", "16e", 0.6317, 0.6317, 0.6317], ["Se", "16e", 0.3833, 0.3833, 0.3833], ["S", "16e", 0.8662, 0.8662, 0.8662]], "relaxed_in": "r²SCAN", "starting_structure": "a calculated one from the Materials Project"}, "ground_state": {"method": "r²SCAN", "program": "dft", "energy_above_hull_meV_per_atom": 22, "magnetic_order": "ferrimagnetic"}, "notes_on_the_results": {"notes": ["In this calculation it is an insulator, with a gap of 0.27 eV. That is judged on a k-mesh, between whose points so narrow a gap may close. The moment on Se (0.15 μB) counts as induced, and not as a spin. Induced moments are by Hirshfeld's partitioning.", "All of one atom's couplings add up to: Fe +39.7, Cr +68.3 meV. In such a sum each counts as positive where it favours this order. The model fades them out between 7 and 14 Å, and each sum is of the faded ones, though the chief couplings are given whole. In the model, parallel spins lie 51 meV per spin above this order, with the structure held.", "In the model this order is stable against every small turn, so no spiral, canting or other order lies lower.", "The response is on a k-mesh of 125 points, with a smearing of 0.05 eV.", "With the same couplings, quantum spins that all had one S would have mean-field and Curie–Weiss temperatures (S + 1)/S times as large as these classical ones. But the model's moments differ in size, and if the real spins do too, no such factor holds.", "For Cr, Mn, Fe and Ni, r²SCAN's couplings are usually too strong (judging by Alaei et al., arXiv:2504.15764). Classical spins order too low, which partly hides that in the temperature."]}, "run_times": {"this_property": ["r²SCAN single point (14 atoms, 4×4×4 k-mesh, spin-polarised, light settings): 15 s on 4 vCPUs (AMD EPYC).", "r²SCAN single point with exchange couplings (14 atoms, 5×5×5 k-mesh, spin-polarised): 7.1 min on 16 vCPUs (Intel Xeon).", "UppASD, classical Heisenberg Monte Carlo temperature scan with the model's ground state and spin waves (5 spins and 533 couplings per cell, supercells of some thousands of spins): 3.1 min on 2 vCPUs (AMD EPYC).", "Together these used 2.0 vCPU-hours."]}}